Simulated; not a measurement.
{"material": "amorphous SiO₂/largely crystalline HfO₂ with an oxide layer of Pm, at 10.9×10¹⁴ cations/cm²", "family": "thinner and thicker dipole layers between amorphous silica and largely crystalline hafnia", "design": {"dopant": "Pm", "codopant": null, "share": 50, "cations": 12}, "added_cations_1e14_per_cm2": {"Pm": 10.88}, "method": "Learned potentials made this structure. NEP89 quenched the two films, and PET-MAD relaxed them, and then, with every mass set to 25 u, melted the middle of the stack at 5000 K, held it at 3200 K for 4.5 ps, cooled it to 1400 K in 9 ps and then to 100 K, and relaxed it. r²SCAN in our DFT code at 500 eV (PAW, Γ point, dipole correction) then relaxed it for up to 12 steps, towards 0.12 eV/Å. Atoms tagged 0 stayed where the potentials put them, and those tagged 2 moved as one body. The undoped stacks' and crystalline oxides' values were calculated beforehand in our DFT code, with the same PAW files. A threshold shift is the vacuum step of a blank, which is the same stack with a layer of HfO₂, less this stack's. The learned potential is poor for open 4f shells, so it melted La in place of Pm, and only the DFT relaxation tells the two apart. There Pm is trivalent, with its 4f electrons held in the core, so their levels are left out of the gap. The blank's layer has as many cations as this one. What HSE06 adds to the blank is taken from a blank with eight. No cell was tested for whether bonds still join the silica to the hafnia.", "check_against_measurements": "At this dose the method failed its check. With La, Al and Y, mean shifts from the blank were 0.37 V off, where predicting no shift gives 0.29, though the three came out in the measured order. From the stack with no layer, which wasn't the check's zero, they were 0.20 V off. The measured values were interpolated or scaled from other doses, and the other elements and quantities are unchecked at this one. No measured shift was compared for Pm.", "limits": "There is no silicon channel, gate metal or fixed charge, and the layer was put at the interface by hand. The potentials have no explicit long-range electrostatics. PET-MAD's energies favour large dipoles more than r²SCAN's do, so it probably exaggerates differences between layers. The slab's free faces can set its gap. The melt's height is fixed by an assumed volume for each oxide, which the added thickness mostly repeats.", "note": "This is one small glass. Its step scatters from glass to glass by 0.6 to 1.2 V, depending on the layer, so only the mean of many is a prediction. A state's shares are as our DFT code divides it among the atoms, and another division would give other shares.", "caution": "Some of these results are doubtful; see the notes after them.", "zero_of_the_shifts": "The blank only adds HfO₂ to HfO₂, which should shift nothing, yet its vacuum step lies 0.41 ± 0.05 V from that of the stack with no layer, for an unknown cause. So the zero of these shifts is unsure by about that much, and those from the blank were mostly more negative than the measured ones.", "threshold_shift_of_all_cells_V": {"mean": -0.833, "standard_error": 0.078, "cells": 128, "mean_from_the_stack_with_no_layer": -0.423}, "r2SCAN": {"vacuum_step_hafnia_less_silica_eV": -1.103, "slab_gap_eV": 4.038, "highest_filled_state_shares": {"O": 0.95, "Si": 0.0, "Hf": 0.02, "Pm": 0.03}, "lowest_empty_state_shares": {"O": 0.41, "Si": 0.0, "Hf": 0.49, "Pm": 0.09}, "threshold_shift_V": -1.444, "largest_force_left_eV_per_angstrom": 0.098, "dopants": {"Pm": {"effective_coordination_number": 5.43, "oxygen_bond_angstrom": 2.36, "share_of_its_oxygens_on_Si": 0.52, "share_of_its_oxygens_on_Hf": 0.5}}, "Si_O_Si_bridges": 38, "oxygens_on_one_Si": 20, "O_O_bonds": 0}, "structure_from_the_learned_potentials": {"cell_angstrom": [10.5, 10.5, 31.0], "elements": "O O Si O O O O Si Si O O Si O O O Si O O Si Si Si O O Si O O O Si O O Si Si O O O O O Si Si O O O Si Si O O Si O O Si O O O O O O O O O Si O Si Si O O O O Si Si O O Si Hf O O O Hf Hf O O O Hf O Hf O Hf Hf O O Hf Hf O O O O Hf O O O O Hf Hf O Hf Hf O O O O O O O O O Hf Hf Hf Hf O O O O O Hf O O Hf O O O O Hf O O O Hf Hf O O O Hf O O O O Pm Pm O O Pm O O Pm Pm O O O O O Pm Pm Pm Pm Pm Pm O Pm O O O O O O O", "tags": "100010111010110001101101111100110011101101010001000101011110010100001000112212121111212222222122211212122112112211121222122111111112122211221221111111111111111111111111111111", "positions_angstrom": [[7.953, 0.759, 10.898], [0.514, 7.755, 8.133], [7.578, 5.099, 6.171], [5.448, 2.96, 7.525], [3.184, 0.1, 11.051], [6.96, 9.418, 5.954], [0.118, 7.626, 11.447], [7.318, 3.657, 13.207], [2.505, 0.622, 9.594], [1.35, 4.02, 5.587], [1.787, 9.252, 14.199], [0.034, 3.964, 6.571], [1.334, 1.607, 9.979], [4.747, 6.178, 15.066], [3.249, 5.728, 5.817], [6.077, 6.374, 8.425], [7.47, 6.648, 5.597], [9.574, 6.297, 9.543], [9.166, 0.005, 10.158], [3.808, 7.034, 6.581], [7.88, 0.866, 14.451], [7.123, 2.151, 13.757], [5.039, 7.69, 5.752], [10.035, 5.065, 13.511], [0.57, 5.108, 12.19], [10.268, 10.397, 11.377], [8.902, 8.933, 9.74], [4.909, 3.652, 11.428], [6.71, 7.757, 7.858], [0.316, 5.029, 7.763], [6.221, 6.206, 14.437], [3.461, 1.163, 12.34], [4.504, 6.445, 7.955], [2.979, 3.756, 7.658], [6.904, 4.725, 14.362], [5.616, 8.601, 11.316], [8.063, 7.341, 11.558], [4.164, 3.02, 8.482], [9.263, 7.554, 10.485], [2.214, 6.97, 15.456], [4.05, 3.232, 5.334], [1.665, 6.083, 9.941], [5.555, 2.891, 5.919], [1.558, 8.436, 15.593], [9.461, 0.794, 8.765], [3.743, 1.508, 8.891], [9.966, 0.881, 7.236], [4.8, 9.054, 15.468], [0.534, 10.145, 6.923], [2.902, 4.169, 6.067], [2.411, 9.718, 8.662], [6.178, 6.331, 10.054], [6.595, 4.036, 5.407], [8.903, 3.982, 12.898], [0.008, 2.388, 6.959], [5.971, 6.65, 12.852], [6.499, 3.842, 11.822], [3.986, 4.461, 12.402], [2.484, 6.888, 12.425], [0.559, 6.25, 8.774], [9.084, 4.483, 6.006], [6.435, 7.23, 11.395], [1.488, 8.949, 7.577], [4.631, 3.818, 9.828], [8.576, 0.774, 6.426], [6.12, 1.372, 5.744], [6.996, 5.216, 7.706], [7.029, 0.372, 6.68], [1.296, 6.43, 11.506], [2.605, 8.134, 6.691], [6.599, 0.377, 8.304], [6.583, 7.89, 6.234], [3.764, 3.45, 17.936], [4.684, 1.646, 17.621], [6.526, 5.504, 25.658], [1.607, 0.256, 23.852], [4.298, 3.845, 21.543], [2.718, 9.002, 24.134], [8.571, 5.469, 21.956], [9.384, 3.754, 23.653], [7.231, 0.26, 20.073], [1.609, 5.504, 19.495], [5.634, 4.051, 18.515], [9.295, 3.547, 21.467], [4.084, 2.006, 25.622], [1.534, 8.832, 20.677], [0.131, 0.252, 25.239], [4.137, 0.256, 23.658], [9.332, 2.005, 25.613], [2.721, 2.005, 24.142], [7.968, 5.503, 24.13], [9.331, 5.508, 25.609], [6.527, 8.998, 25.658], [8.112, 1.937, 22.074], [1.275, 2.003, 25.666], [5.382, 0.25, 25.243], [4.134, 3.752, 23.658], [8.276, 8.81, 17.412], [5.815, 8.922, 17.883], [6.853, 3.751, 23.851], [6.727, 9.207, 16.036], [5.381, 7.25, 25.236], [3.048, 8.928, 21.977], [5.382, 3.751, 25.244], [7.97, 2.002, 24.135], [0.595, 4.029, 20.602], [3.016, 5.561, 22.031], [1.604, 3.753, 23.852], [3.087, 3.868, 19.964], [7.894, 7.08, 20.008], [9.381, 7.252, 23.646], [6.854, 0.252, 23.848], [10.44, 8.529, 15.819], [3.02, 5.412, 17.929], [9.097, 0.13, 21.45], [0.129, 3.753, 25.241], [9.271, 7.408, 21.498], [2.718, 5.505, 24.136], [1.274, 5.506, 25.66], [9.386, 0.257, 23.651], [0.44, 7.009, 20.405], [4.132, 7.251, 23.652], [6.526, 2.0, 25.662], [7.257, 8.866, 19.325], [7.119, 7.302, 15.233], [8.149, 3.706, 19.825], [1.683, 2.152, 20.349], [2.956, 2.09, 21.939], [5.48, 2.429, 20.877], [5.443, 5.553, 20.972], [1.669, 0.078, 19.777], [0.129, 7.253, 25.233], [10.38, 1.68, 21.084], [1.601, 7.254, 23.841], [4.084, 9.001, 25.608], [7.968, 9.002, 24.128], [6.964, 5.246, 19.522], [7.972, 8.976, 22.052], [6.852, 7.252, 23.841], [1.276, 9.0, 25.658], [4.223, 7.194, 21.438], [9.333, 9.004, 25.603], [4.082, 5.506, 25.613], [9.282, 1.753, 17.846], [0.364, 4.245, 14.624], [5.228, 0.306, 21.534], [6.95, 1.991, 18.385], [1.93, 2.464, 18.379], [1.083, 1.035, 16.173], [3.288, 0.764, 15.888], [7.3, 0.751, 15.998], [0.302, 5.374, 18.012], [3.985, 7.392, 17.261], [5.854, 0.208, 10.282], [7.532, 9.797, 14.044], [9.45, 0.984, 14.043], [9.377, 9.379, 19.803], [2.257, 9.084, 16.931], [2.233, 2.038, 12.864], [9.178, 6.594, 16.694], [3.979, 8.454, 13.336], [2.814, 4.865, 14.314], [0.349, 3.082, 16.789], [10.383, 10.273, 17.722], [0.138, 2.072, 12.03], [4.121, 0.297, 13.501], [9.833, 9.04, 13.477], [0.1, 9.117, 21.986], [2.917, 7.328, 19.839], [5.531, 8.543, 20.631], [4.691, 2.028, 11.66], [3.098, 3.291, 15.995], [7.419, 5.83, 17.72], [9.57, 6.488, 14.028]]}, "structure_after_r2SCAN": {"cell_angstrom": [10.5, 10.5, 31.0], "elements": "O O Si O O O O Si Si O O Si O O O Si O O Si Si Si O O Si O O O Si O O Si Si O O O O O Si Si O O O Si Si O O Si O O Si O O O O O O O O O Si O Si Si O O O O Si Si O O Si Hf O O O Hf Hf O O O Hf O Hf O Hf Hf O O Hf Hf O O O O Hf O O O O Hf Hf O Hf Hf O O O O O O O O O Hf Hf Hf Hf O O O O O Hf O O Hf O O O O Hf O O O Hf Hf O O O Hf O O O O Pm Pm O O Pm O O Pm Pm O O O O O Pm Pm Pm Pm Pm Pm O Pm O O O O O O O", "tags": "100010111010110001101101111100110011101101010001000101011110010100001000112212121111212222222122211212122112112211121222122111111112122211221221111111111111111111111111111111", "positions_angstrom": [[7.924, 0.671, 10.878], [0.514, 7.755, 8.133], [7.578, 5.099, 6.171], [5.448, 2.96, 7.525], [3.277, 0.047, 10.998], [6.96, 9.418, 5.954], [0.2, 7.596, 11.438], [7.476, 3.525, 12.921], [2.532, 0.603, 9.588], [1.35, 4.02, 5.587], [1.931, 9.106, 13.909], [0.034, 3.964, 6.571], [1.357, 1.568, 9.999], [4.932, 5.837, 15.014], [3.249, 5.728, 5.817], [6.077, 6.374, 8.425], [7.47, 6.648, 5.597], [9.604, 6.261, 9.57], [9.171, -0.018, 10.148], [3.808, 7.034, 6.581], [7.962, 0.751, 14.232], [7.249, 2.034, 13.494], [5.039, 7.69, 5.752], [10.211, 4.848, 13.289], [0.709, 5.037, 11.984], [10.283, 10.391, 11.361], [8.983, 8.9, 9.727], [5.011, 3.613, 11.351], [6.71, 7.757, 7.858], [0.316, 5.029, 7.763], [6.317, 6.034, 14.245], [3.576, 1.125, 12.269], [4.504, 6.445, 7.955], [2.979, 3.756, 7.658], [7.101, 4.626, 14.038], [5.694, 8.634, 11.208], [8.11, 7.337, 11.558], [4.164, 3.02, 8.482], [9.32, 7.533, 10.496], [2.357, 6.765, 15.105], [4.05, 3.232, 5.334], [1.746, 6.109, 9.84], [5.555, 2.891, 5.919], [1.713, 8.222, 15.265], [9.461, 0.794, 8.765], [3.743, 1.508, 8.891], [9.966, 0.881, 7.236], [4.864, 8.783, 15.126], [0.534, 10.145, 6.923], [2.902, 4.169, 6.067], [2.411, 9.718, 8.662], [6.216, 6.315, 10.036], [6.595, 4.036, 5.407], [9.077, 3.795, 12.604], [0.008, 2.388, 6.959], [5.904, 6.643, 12.739], [6.633, 3.758, 11.562], [4.17, 4.385, 12.414], [2.66, 6.822, 12.252], [0.559, 6.25, 8.774], [9.084, 4.483, 6.006], [6.487, 7.242, 11.34], [1.488, 8.949, 7.577], [4.605, 3.853, 9.797], [8.576, 0.774, 6.426], [6.12, 1.372, 5.744], [6.996, 5.216, 7.706], [7.029, 0.372, 6.68], [1.416, 6.405, 11.414], [2.605, 8.134, 6.691], [6.599, 0.377, 8.304], [6.583, 7.89, 6.234], [4.025, 3.119, 17.398], [4.732, 1.202, 17.435], [6.83, 5.103, 25.017], [1.911, -0.145, 23.211], [4.617, 3.468, 20.914], [3.022, 8.602, 23.493], [8.85, 5.088, 21.33], [9.688, 3.354, 23.013], [7.422, -0.105, 19.585], [1.772, 5.09, 18.786], [5.891, 3.663, 17.956], [9.556, 3.172, 20.841], [4.388, 1.605, 24.982], [1.809, 8.483, 19.993], [0.436, -0.148, 24.598], [4.441, -0.144, 23.017], [9.637, 1.605, 24.973], [3.025, 1.605, 23.502], [8.272, 5.102, 23.49], [9.635, 5.108, 24.969], [6.832, 8.598, 25.018], [8.408, 1.569, 21.452], [1.579, 1.603, 25.025], [5.687, -0.15, 24.602], [4.439, 3.352, 23.018], [8.424, 8.637, 16.953], [5.964, 8.447, 17.494], [7.158, 3.351, 23.21], [6.802, 8.988, 15.689], [5.685, 6.85, 24.596], [3.311, 8.574, 21.32], [5.686, 3.351, 24.603], [8.274, 1.602, 23.495], [0.843, 3.688, 20.009], [3.316, 5.167, 21.423], [1.908, 3.353, 23.212], [3.364, 3.516, 19.391], [8.229, 6.701, 19.363], [9.686, 6.852, 23.006], [7.158, -0.148, 23.208], [10.597, 8.34, 15.488], [3.186, 5.044, 17.253], [9.374, -0.222, 20.87], [0.433, 3.353, 24.601], [9.596, 7.016, 20.869], [3.022, 5.105, 23.496], [1.578, 5.106, 25.019], [9.69, -0.143, 23.011], [0.73, 6.658, 19.702], [4.436, 6.85, 23.012], [6.831, 1.599, 25.022], [7.469, 8.506, 18.884], [7.278, 7.15, 14.914], [8.397, 3.329, 19.212], [1.941, 1.814, 19.726], [3.287, 1.658, 21.283], [5.797, 2.038, 20.275], [5.716, 5.198, 20.335], [1.912, -0.224, 19.139], [0.433, 6.852, 24.593], [10.665, 1.32, 20.488], [1.905, 6.853, 23.201], [4.388, 8.601, 24.968], [8.272, 8.602, 23.488], [7.242, 4.883, 18.897], [8.302, 8.553, 21.41], [7.156, 6.852, 23.2], [1.58, 8.6, 25.018], [4.474, 6.802, 20.828], [9.637, 8.604, 24.963], [4.386, 5.106, 24.973], [9.35, 1.387, 17.353], [0.576, 3.878, 14.249], [5.277, -0.069, 20.862], [7.081, 1.632, 18.041], [1.996, 2.38, 17.804], [1.236, 0.729, 15.811], [3.418, 0.437, 15.643], [7.221, 0.586, 15.703], [0.396, 5.012, 17.364], [4.086, 7.148, 16.849], [5.879, 0.218, 10.266], [7.745, 9.672, 13.772], [9.564, 0.935, 13.966], [9.662, 9.039, 19.24], [2.394, 8.814, 16.634], [2.345, 1.989, 12.764], [9.33, 6.432, 16.281], [4.043, 8.419, 13.026], [2.997, 4.642, 14.266], [0.339, 2.681, 16.307], [10.501, 9.99, 17.269], [0.285, 2.012, 12.034], [4.254, 0.221, 13.385], [9.992, 9.055, 13.314], [0.436, 8.708, 21.358], [3.214, 6.958, 19.188], [5.798, 8.202, 20.179], [4.791, 1.979, 11.546], [3.517, 2.83, 15.471], [7.602, 5.45, 17.101], [9.726, 6.204, 13.932]]}, "notes_on_the_results": {"known_limit": "Where our DFT code holds a lanthanide's 4f shell in the core, it uses pslibrary's PAW files with an added f projector. That projector was set by agreement with VASP, so a repeat in VASP isn't wholly independent. "}, "run_times": ["melt and quench of 2 cells with the learned potential PET-MAD, 64 runs (174 atoms): 4,081 to 6,000 s each on 4 vCPUs (AMD EPYC).", "r²SCAN relaxation in our DFT code, 128 runs (174 atoms): 169 to 997 s each on 16 vCPUs (AMD EPYC, Intel Xeon).", "HSE06 single point in our DFT code, 4 runs (174 atoms): 548 to 1,548 s each on 16 vCPUs (AMD EPYC, Intel Xeon)."]}